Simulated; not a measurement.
{"fragment": "Co(cyclo[CCHCHCHCH])Cp", "formula": "CoC10H9", "abbreviations": {"Cp": "cyclopentadienyl, C5H5"}, "face": "CoSi(100)", "about": "Part of a network of reactions for the thermal atomic layer deposition of CoSi on itself. The slab was cut from the crystal at rev-vdW-DF2's lattice (a = 4.419 Å), and is 7.5 Å thick, with its lowest 50% of atoms held and Co and Si outermost. In rev-vdW-DF2 it had the lowest surface energy, by only 1 to 3%, of 29 endings of 6 low-index faces that aren't polar, each in its smallest cell, at chemical potentials midway between those of the film's equilibria with its two neighbouring solids. In rev-vdW-DF2's tests of this slab with Cl, CO and an adatom, a finer k-mesh than the energies' moved an energy of adsorption by up to 0.008 eV (0.5%), a wider cell (where the site was the same) by 0.005 eV (0.3%), and more held layers by 0.01 eV (0.7%), where the percentages are of those energies' mean size. The clean slab has no moment in rev-vdW-DF2, but r²SCAN+rVV10 has a magnetic state that is 20 meV an atom lower, which isn't used.", "method": "Plane-wave PAW DFT. rev-vdW-DF2 made the structures and vibrations, from starts that learned potentials proposed, and r²SCAN+rVV10, optB88-vdW and RPBE are single points on those structures. optB88-vdW is close kin to rev-vdW-DF2, so their agreement shows little, and RPBE has no dispersion, so it binds large fragments too weakly. A star marks what is adsorbed. Each fragment is alone in its cell on a clean face, where a film that grows is crowded and rough. Energies are electronic, with no zero-point energy unless they say so. The slab is Co64Si64, with its lowest 64 atoms held, in a cell of 1.56 nm² by 25 Å, with a dipole correction. Its k-mesh is 2×2 shifted for structures and 2×2 shifted for energies, which are extrapolated from a Gaussian smearing of 0.2 eV. Each energy had a search for lower electronic states. rev-vdW-DF2's also tested for a magnet, and the other methods have spin only where it found one. Free molecules and solids were relaxed in rev-vdW-DF2 too, in cells and meshes of their own, and each method has one cutoff for them and the slab. Atoms count as bonded within 1.22 times the sum of their covalent radii plus 0.1 Å, and hollows of different stacking aren't told apart. Wavenumbers are with the slab held still, so by the reduced mass the stretch of a bond to one of its atoms is too low, by up to about half where that atom is much the lighter.", "search": "The learned potential PET-MAD relaxed 112 starts, which were made by docking it at random sites. It then tried 96 changes to the lowest. Another learned potential relaxed 144 more starts. DFT relaxed 4 of the proposed structures.", "known_errors": ["Against 9 binding energies of H, O and small molecules on Ru, Rh and Ir, derived from measurements, the mean absolute error was 0.33 eV (29% of the mean size) in rev-vdW-DF2, 0.49 (43%) in r²SCAN+rVV10, 0.33 (29%) in optB88-vdW and 0.29 (25%) in RPBE. In rev-vdW-DF2, all of them were too strong. RPBE's error is mostly that of NH₃ and two alkanes, which it binds too weakly or not at all. In rev-vdW-DF2, 7 differences between them of over 0.2 eV (0.61 on average) were 25% off, and 100% had the right sign. So rev-vdW-DF2 missed our pass mark (0.2 eV and 25%, with differences under 50% off and 85% right in sign). Trends between faces are barely tested. No measured case had a halogen, a precursor or a large ligand, or was on Mo or a compound.", "In all 26 whole reactions that were checked against tabulated enthalpies (of metal halides, carbonyls and RuO₄), all four methods put the way from the gaseous precursor to the film too far uphill, by a mean 1.6 to 1.9 eV a molecule (47% to 57% of the mean size). Their spread doesn't show this error, and how it's shared among the steps is unknown.", "A random 75 early fragments were searched again, about three times as hard and from another seed. In rev-vdW-DF2 that found a state over 0.1 eV lower (3% of a mean formation energy) in 6 of them, by at most 0.8 eV. The larger ones among them had had about 50 to 65 starts on PET-MAD, where later ones have 112."], "first_starts_that_became_something_else_on_PET-MAD": {"Co([CH]1[CH][CH][C]([CH]2[CH][CH][CH][CH]2)[CH]1)*": 3}, "formation_energy_eV": {"reaction": "Co(solid) + 10 CH4(g) → Co(cyclo[CCHCHCHCH])(Cp)* + 15.5 H2(g)", "rev-vdW-DF2": 9.91, "r²SCAN+rVV10": 11.3, "optB88-vdW": 10.1, "RPBE": 13.34, "range": "3.43 eV, 31% of their mean size (1.39 eV without RPBE)", "signs": "agree"}, "in_rev-vdW-DF2": {"bonded": "Co to 2 Co and 2 Si; C to 1 Co (×4); C to 1 Si", "bonds_to_the_slab_Å": {"Co1–Si(s)": [2.27, 2.38], "Co1–Co(s)": [2.52, 2.76], "C12–Co(s)": [2.09], "C13–Si(s)": [1.88], "C15–Co(s)": [2.14], "C17–Co(s)": [2.04], "C19–Co(s)": [2.08]}, "own_bonds_Å": {"Co1–C2": 2.14, "Co1–C4": 2.14, "C2–C4": 1.41, "Co1–C6": 2.12, "C4–C6": 1.44, "Co1–C8": 2.1, "C6–C8": 1.45, "Co1–C10": 2.1, "C2–C10": 1.44, "C8–C10": 1.42, "Co1–C12": 1.98, "C12–C13": 1.56, "C13–C15": 1.5, "C15–C17": 1.42, "C12–C19": 1.47, "C17–C19": 1.42}, "bader_charge_e": -1.09, "bader_charges_e": {"Co1": 0.25, "C2": -0.1, "C4": -0.09, "C6": -0.17, "C8": -0.1, "C10": -0.08, "C12": -0.32, "C13": -0.59, "C15": -0.13, "C17": -0.11, "C19": -0.15}, "work_function_eV": {"clean": 4.79, "with_it": 4.01}, "d_band_centre_of_the_bonded_atoms_when_clean_eV": -1.15, "largest_move_of_a_slab_atom_Å": 0.32, "poses_and_their_eV_above_it_on_the_structures_mesh": [["Co to 2 Co and 2 Si; C to 1 Co (×4); C to 1 Si", 0.0], ["Co to 2 Co and 2 Si; C to 1 Co (×4); C to 1 Si", 0.21], ["Co to 1 Co and 2 Si; C to 1 Co (×3); C to 1 Si", 0.4]], "structure_Å": "Co1 0.00 0.00 1.37; C2 0.16 -1.11 3.19; H3 -0.41 -2.00 3.45; C4 1.42 -1.10 2.54; H5 1.96 -1.98 2.21; C6 1.84 0.27 2.38; H7 2.86 0.60 2.11; C8 0.82 1.10 2.96; H9 0.84 2.19 3.04; C10 -0.21 0.25 3.44; H11 -1.13 0.58 3.92; C12 -1.97 0.16 1.30; C13 -2.92 -0.99 1.73; H14 -2.58 -1.63 2.56; C15 -4.22 -0.27 1.95; H16 -5.14 -0.78 2.23; C17 -3.97 1.11 2.21; H18 -4.64 1.83 2.68; C19 -2.65 1.39 1.74; H20 -2.16 2.36 1.83; Co(s) -1.42 0.05 -0.71; Si(s) 0.78 -0.88 -0.70; Si(s) 0.20 1.84 0.05; Co(s) 2.34 0.65 0.06; Si(s) -2.85 -1.74 0.01; Co(s) -3.94 0.90 0.18"}, "notes_on_the_results": {"doubts": ["It has a ring that lies on the slab, and holds its Co by only one carbon, so it's well on the way to splitting."]}, "run_times": ["a search for a fragment's poses with the learned potential PET-MAD (148 atoms): 2,023 s on 16 vCPUs (AMD EPYC).", "relaxations with a learned potential, and not DFT (148 atoms): 45 s on one shared H100.", "rev-vdW-DF2 relaxation of a slab, 5 runs (128 to 148 atoms): 64 to 1,414 s each on 16 vCPUs (AMD EPYC).", "rev-vdW-DF2 single point on a slab, with a search for lower electronic states, 3 runs (128 to 148 atoms): 55 to 2,401 s each on 16 vCPUs (AMD EPYC).", "r²SCAN+rVV10 single point on a slab, with a search for lower electronic states, 2 runs (128 to 148 atoms): 196 to 344 s each on 16 vCPUs (AMD EPYC).", "optB88-vdW single point on a slab, with a search for lower electronic states, 2 runs (128 to 148 atoms): 63 to 89 s each on 16 vCPUs (AMD EPYC).", "RPBE single point on a slab, with a search for lower electronic states, 2 runs (128 to 148 atoms): 44 to 73 s each on 16 vCPUs (AMD EPYC, Intel Xeon).", "rev-vdW-DF2 force constants of an adsorbate by finite differences in the DFT code, 4 runs (148 atoms): 1,188 to 1,707 s each on 16 vCPUs (AMD EPYC, Intel Xeon)."]}